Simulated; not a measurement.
{"formula": "K3Pm2TbSe6", "space_group": "C2/m", "property": "band gap", "method": {"name": "HSE06, without phonons or spin–orbit coupling", "program": "our DFT code", "known_error": "In our tests on six semiconductors with 4f electrons in the core, HSE06's gap was narrower than the measured one, mostly an edge of absorption, by 0.35 eV on average and by up to 0.6."}, "notes": ["HSE06's band edges were sought on its k-mesh, at points where the ground state's bands lie at or near their edges, and where its own levels pointed to a narrower gap. So a place that symmetry doesn't fix is usually taken from those bands, and is only rough.", "Real 4f levels can lie within the gap, and absorb light below it.", "Coordinates of k are in the reciprocal axes of the conventional cell.", "The remaining notes are on the crystal's structure and ground state.", "Pm and Tb are calculated as trivalent, with their 4f electrons held in the core, so those moments and levels are left out. Their PAW files are pslibrary's, regenerated with an added f projector that was set by agreement with VASP."], "structure": {"cell": {"a": 7.361, "b": 12.75, "c": 7.951, "beta": 107.98}, "sites": [["K", "2a", 0, 0, 0], ["K", "4g", 0, 0.3322, 0], ["Pm", "4h", 0, 0.1665, 0.5], ["Tb", "2d", 0, 0.5, 0.5], ["Se", "4i", 0.2427, 0, 0.7117], ["Se", "8j", 0.2344, 0.336, 0.7114]], "relaxed_in": "r²SCAN+rVV10", "starting_structure": "a calculated one from the Alexandria database"}, "values": {"band_gap_eV": 2.65, "gap_type": "indirect", "valence_top_at": "Γ", "conduction_bottom_at": "zone-boundary point k = (0, 1, 0)", "least_direct_gap_eV": 3.12, "least_direct_gap_at": "near k = (0, 0.85, 0)"}, "ground_state": {"method": "r²SCAN+rVV10", "program": "our DFT code", "energy_above_hull_meV_per_atom": 1, "band_gap_eV": 2.18, "magnetic_order_without_4f_moments": "none"}, "run_times": {"this_property": ["Our DFT code, HSE06 single point with band energies (12 atoms, 3×3×3 k-mesh, bands at 7 k-points): 3.6 min on 16 vCPUs (Intel Xeon)."]}}